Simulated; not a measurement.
{"formula": "PdCr2Te6", "space_group": "P-31m", "property": "one free layer's structure and bands, and the energy to peel it off the crystal", "method": {"name": "r²SCAN+rVV10", "program": "dft", "known_error": "Layers with moments or a Hubbard U are all but untested against measurement, and in our tests of r²SCAN+rVV10 on others its exfoliation energies lay within the wide scatter of measurements for three crystals and 35% under the one measurement for a fourth, and of gapless layers only graphene has been compared, whose work function it put 0.3 eV too low."}, "notes": ["Energies are for each Å² that the layer has in the crystal.", "The layer's values leave out spin–orbit coupling.", "The free layer keeps the order of spins that it has within the crystal, though the crystal as a whole is antiferromagnetic, and no other was tried.", "r²SCAN can give a metal moments that the real one lacks, so the layer's may be false, and so may the bands that it has with them.", "The shortest contact between the crystal's layers is Te–Te.", "The layer was relaxed with about 14 Å of vacuum between its images, keeping its symmetry, and wasn't tested for distortions or unstable vibrations. Its cell is converged to about 0.3% by its stress, with any steps made between relaxations in fixed cells.", "The space group and the ground state are the bulk crystal's, as are the sizes of the errors in the later notes, though their warnings about the method hold for the layer too.", "The remaining notes are on the crystal's structure and ground state.", "r²SCAN+rVV10 can give a metal moments that are too large, or that the real one lacks, and can choose the wrong order."], "caution": "Some of these results are doubtful; see the notes after them.", "structure": {"free_layer": {"layer_group_in_its_standard_setting": "p-31m", "cell": {"a": 6.4, "b": 6.4, "gamma": 120.0}, "columns": ["element", "x", "y", "height_Å", "moment_within_its_sphere_μB"], "atoms": [["Pd", 0.0, 0.0, 0.0, 0.02], ["Cr", 0.3333, 0.6667, 0.0, 2.96], ["Cr", 0.6667, 0.3333, 0.0, 2.96], ["Te", 0.0, 0.6682, -1.658, -0.11], ["Te", 0.3318, 0.3318, -1.658, -0.11], ["Te", 0.6682, 0.0, -1.658, -0.11], ["Te", 0.0, 0.3318, 1.658, -0.11], ["Te", 0.3318, 0.0, 1.658, -0.11], ["Te", 0.6682, 0.6682, 1.658, -0.11]], "relaxed_in": "r²SCAN+rVV10"}, "bulk_crystal": {"cell": {"a": 6.815, "c": 5.756}, "sites": [["Pd", "1a", 0, 0, 0], ["Cr", "2c", "1/3", "2/3", 0], ["Te", "6k", 0.3348, 0, 0.2548]], "relaxed_in": "r²SCAN+rVV10", "starting_structure": "a calculated one from the Alexandria database"}}, "values": {"exfoliation_energy_meV_per_Å2": 23.5, "exfoliation_energy_meV_per_atom": 105, "exfoliation_energy_without_relaxing_the_layer_meV_per_Å2": 35.5, "exfoliation_energy_from_a_better_stacking_meV_per_Å2": 23.7, "layer_band_gap_eV": 0.0, "layer_states_at_fermi_level_per_eV_per_atom": 0.27, "layer_work_function_eV": 5.27, "layer_magnetic_order": "ferromagnetic", "layer_net_moment_μB_per_formula_unit": 5.34, "layer_thickness_between_outermost_nuclei_Å": 3.32, "layer_strain_when_freed_percent": -6.1, "layer_spacing_in_the_crystal_Å": 5.76, "shortest_contact_between_layers_Å": 3.61}, "ground_state": {"method": "r²SCAN+rVV10", "program": "dft", "energy_above_hull_meV_per_atom": 26, "magnetic_order": "antiferromagnetic"}, "notes_on_the_results": {"notes": ["By an estimate from runs of rigid layers, the crystal would gain 0.2 meV/Å² by sliding its layers to another stacking.", "The layer's energy falls unusually far as it relaxes. That may mean that its electrons have settled in another state than the crystal's, and then its values are false."]}, "run_times": {"this_property": ["r²SCAN+rVV10 single point, 8 runs (spin-polarised): from 9 s (9 atoms, 81 k-points, cell with vacuum) to 2.9 min (18 atoms, 384 k-points) on 16 vCPUs (AMD EPYC), summing to 11 min.", "r²SCAN+rVV10 relaxation in a fixed cell, 6 runs (9 atoms, 64 k-points, spin-polarised, cell with vacuum): from 7 s to 24 s (both of those: 4 steps) on 16 vCPUs (AMD EPYC), summing to 92 s.", "r²SCAN+rVV10 single point with band energies (9 atoms, 81 k-points, bands at 68 k-points, spin-polarised, cell with vacuum): 31 s on 16 vCPUs (AMD EPYC).", "Together these used 3.4 vCPU-hours."]}}